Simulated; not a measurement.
{"formula": "Ca2Ti3O8", "space_group": "C2/m", "property": "point defect", "of": {"defect": "Nb on Ti's site", "site": ["Ti", "4h", 0, 0.2662, 0.5]}, "method": {"name": "DD-RSH-CAM supercell at one k-point, with the atoms held where r²SCAN left them after a search in PBEsol, and corrected for its size", "program": "Our DFT code for the hybrid's energies, with VASP 6.6.1 for the search and the defect's orbitals, our DFT code for the band gap and the permittivities, and pydefect 0.10.1 for the correction", "known_error": "Seventeen donors' levels were 0.19 eV from measured ones on average, but the six deeper than 0.1 eV were 0.4 off and the worst 1.7. Those checks against measurement, and any on this hybrid's levels in the notes, took its energies from VASP, and weren't repeated with our DFT code's, which are used here."}, "notes": ["Charges from +1 to −1 were calculated, in a supercell of 78 atoms whose images lie 10.1 Å apart. There, at one mean-value k-point, away from Γ, VASP relaxed eleven defect structures with PBEsol, and then, with r²SCAN, the best at each charge that the defect held. A relaxation stops, often at its first step in the second functional, once it is predicted to gain under 4 meV more in the first or 8 meV in the second, and that gain is counted. One that runs out of steps may have up to 50 meV left. The size correction (after Kumagai and Oba) uses a static permittivity of 11 to 65 by axis. Of two sites it is on the one that is lowest at a charge of +1, by 0.02 eV in PBEsol. Its other charges were started only there, and on another site its levels may differ.", "Only the nearest neighbours are listed, so longer bonds may be left out.", "The remaining notes are on the crystal's structure and ground state.", "In a wide-gap oxide of Ti, V, Nb, Ta, Mo or W, the gap in r²SCAN is typically 0 to 15% below the measured edge of absorption, by our tests."], "caution": "Some of these results are doubtful; see the notes after them.", "structure": {"cell": {"a": 11.134, "b": 6.07, "c": 5.05, "beta": 110.51}, "sites": [["Ca", "4i", 0.2747, 0, 0.8382], ["Ti", "2a", 0, 0, 0], ["Ti", "4h", 0, 0.2662, 0.5], ["O", "4i", 0.0994, 0, 0.4054], ["O", "4i", 0.3965, 0, 0.548], ["O", "8j", 0.1037, 0.2201, 0.8933]], "relaxed_in": "r²SCAN", "starting_structure": "a calculated one from the Materials Project"}, "values": {"host_band_gap_eV": 5.85, "stable_charges": [1, 0], "further_charges_may_be_stable": true, "transition_levels": [{"charges": "+1/0", "above_valence_band_eV": 4.76, "below_conduction_band_eV": 1.1}]}, "ground_state": {"method": "r²SCAN", "program": "our DFT code", "energy_above_hull_meV_per_atom": 9, "magnetic_order": "none"}, "notes_on_the_results": {"notes": ["VASP then ran DD-RSH-CAM on two of the defect's structures and on the perfect cell, with the atoms held. Those are the states that were stable in r²SCAN or might become so, with any other spin that lay lowest in PBEsol but that neither of the two could hold, and the hybrid hasn't tested any other charge. The valence-band top is the perfect cell's highest level, moved by r²SCAN's step from its k-point to the true top, and the gap of 5.9 eV is DD-RSH-CAM's by our DFT code. DD-RSH-CAM's share of exact exchange falls from 100% at short range to 22% at long range, which is the inverse of the crystal's electronic permittivity, and is half way between at 0.3 Å. Where a band edge is made of d levels whose shell isn't full, DD-RSH-CAM's gap can be far too wide: by 1 to 3 eV in the monoxides from MnO to NiO (Liu et al., 2020, J. Phys.: Condens. Matter 32, 015502). In our tests it is 0.7 eV too wide in TiO₂, whose shell is empty, and in LiCoO₂, whose cobalt has no moment, it is 6.5 eV where HSE06 gives 4.2. Our DFT code then ran each of VASP's DD-RSH-CAM supercells again, with its own PAW files, starting from VASP's spins, and sought no other spin. The hybrid's energies and forces, the potentials for its size corrections and the perfect cell's levels are all our DFT code's. VASP's runs give only the shapes and heights of the defect's orbitals, which decide whether a state counts, and the atoms' shares of the spin.", "As the Fermi level rises through the gap, the defect's charge goes from +1 to 0. (+1/0) lies 4.76 eV above the valence-band top and 1.10 eV below the conduction-band bottom. No negative state was found to be stable in the gap (but no starting structure put a second electron into the first one's distortion).", "Counting from the valence-band top, the study from r²SCAN's energies, in HSE06's gap of 4.4 eV, has (+1/0) at 3.62 eV. That puts (+1/0) 0.80 eV below HSE06's conduction-band bottom. That study's energy at a charge of 0 isn't plain r²SCAN's, whose self-interaction tends to spread a carrier. The trapped electron's energy is taken from its orbital, as calculated in the same structure without that carrier. That study's figures are by VASP.", "At a charge of +1, it has 6 O at 1.94 to 2.13 Å, where Ti had 6 O at 1.90 to 2.11 Å. At a charge of 0, with one unpaired electron and 71% of the atoms' spin on one Ti, it has 6 O at 1.94 to 2.22 Å, where Ti had 6 O at 1.90 to 2.11 Å.", "At a charge of 0, DD-RSH-CAM leaves a force of 1.7 eV/Å, net of any in the perfect cell, on an atom, so that state might gain up to some tenths of an eV by relaxing. With self-interaction taken out, the study in r²SCAN traps an electron 0.80 eV from the conduction-band bottom, at a charge of 0. Methods can differ by half an eV or more on such a carrier, even on one structure.", "Where Nb has a partly filled d or f shell, its levels are less sure, since its structures and spins come from semilocal functionals, and a hybrid too can misplace such a shell. At a charge of −1 the extra electrons spread widely from each of the search's usual starting structures that settled in PBEsol, whose conduction band lies too low. So four distorted starting structures were relaxed again at a k-point where that band lies 0.12 eV higher. None gave a settled structure with those electrons localised in the gap. A DX centre isn't ruled out."]}, "run_times": {"this_property": ["Our DFT code, r²SCAN DFPT permittivity and Born charges with their ground state (13 atoms, 60 k-points, further k-points of its own for the field's response): 29 s on 4 vCPUs (Intel Xeon Platinum 8375C).", "Our DFT code, RPA@r²SCAN dielectric matrix at one q-point with its ground state (13 atoms, 4 k-points, 667 empty bands, 150 eV screening cutoff): 12 s on 16 vCPUs (Intel Xeon).", "Our DFT code, DD-RSH-CAM single point (13 atoms, 32 k-points): 19 s on 16 vCPUs (AMD EPYC).", "Our DFT code, DD-RSH-CAM's screened stand-in single point with band energies (13 atoms, 32 k-points, bands at 7 k-points): 75 s on 16 vCPUs (AMD EPYC).", "Our DFT code, r²SCAN single point (13 atoms, 60 k-points): 7 s on 4 vCPUs (Intel Xeon 6975P-C).", "Our DFT code, HSE06 single point with band energies (13 atoms, 32 k-points, bands at 7 k-points): 51 s on 16 vCPUs (AMD EPYC).", "Our DFT code, r²SCAN single point with band energies (13 atoms, 135 k-points, bands at 4 k-points): 11 s on 4 vCPUs (AMD EPYC).", "Our DFT code, r²SCAN DFPT Γ-point phonons, permittivity and Born charges with their ground state (13 atoms, 60 k-points, further k-points of its own for the field's response): 38 s on 4 vCPUs (AMD EPYC 9R45).", "pydefect, finite-size charge corrections, 20 runs: 2 to 4 s each on 4 vCPUs (AMD EPYC), summing to 55 s.", "Our DFT code, DD-RSH-CAM single point of a supercell, 3 runs (78 atoms, 1 k-point): from 5.1 min to 13 min on 4 vCPUs (Intel Xeon), summing to 27 min.", "Its runs, timed or not, include those on the perfect crystal, and the semilocal search for the defect's structures."]}}